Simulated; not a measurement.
{"formula": "Y8CuAl2", "space_group": "C2/m", "property": "plasma frequency and Fermi velocity", "method": {"name": "r²SCAN", "program": "The DFT code and BoltzTraP2 26.3.1", "known_error": "In our tests on 28 metals, its plasma frequencies missed the measured ones by 13% in the median and were mostly too high, most of all in the magnets Fe and FeSn, at 1.7 and 2.6 times the measured."}, "notes": ["BoltzTraP2 interpolated the bands from 514 irreducible k-points. The sums over the Fermi surface are at 300 K, without spin–orbit coupling. The plasma frequency is Drude's, unscreened. All electrons are taken to have one mean free path λ, which isn't calculated. Correlations that make electrons heavier are left out.", "These are the figures of the magnetic order that is given, and can change much with that order."], "caution": "The crystal's structure or ground state is in some doubt; see the notes after the results.", "structure": {"cell": {"a": 18.598, "b": 5.039, "c": 6.688, "beta": 104.88}, "sites": [["Y", "4i", 0.0921, 0, 0.4564], ["Y", "4i", 0.1526, 0, 0.9729], ["Y", "4i", 0.2905, 0, 0.6943], ["Y", "4i", 0.4786, 0, 0.2172], ["Cu", "2a", 0, 0, 0], ["Al", "4i", 0.315, 0, 0.2557]], "relaxed_in": "r²SCAN", "starting_structure": "a calculated one from the Alexandria database"}, "values": {"plasma_frequency_eV": 1.69, "rms_fermi_velocity_1e5_m_per_s": 1.88, "resistivity_times_mean_free_path_1e-16_ohm_m2": 35.5, "lowest_plasma_frequency_eV": 1.43, "highest_plasma_frequency_eV": 1.87, "resistivity_times_mean_free_path_along_best_axis_1e-16_ohm_m2": 29.7, "resistivity_times_mean_free_path_along_worst_axis_1e-16_ohm_m2": 44.7, "spin_polarisation_of_current_percent": -19}, "ground_state": {"method": "r²SCAN", "program": "dft", "energy_above_hull_meV_per_atom": 54, "magnetic_order": "ferromagnetic", "kind_of_order_is_decided_in_this_method": false}, "notes_on_the_results": {"notes": ["The plasma frequency is 1.87 eV at 19° from [101], 1.74 at 25° from c and 1.43 along b, with a root mean square of 1.69.", "The resistivity times λ is 29.7 × 10⁻¹⁶ Ω m² at 27° from the normal to the ab plane, 35.0 at 10° from [10−1] and 44.7 along b, with a harmonic mean of 35.5.", "The mean plasma frequency is 1.07 eV for the majority spin and 1.30 eV for the minority spin, which add in squares. In these sums the two spins have 0.45 and 0.40 states per eV and atom, with root-mean-square velocities of 1.65 and 2.11 × 10⁵ m/s. With one relaxation time, the current's spin polarisation is 19%, in favour of the minority spin.", "The remaining notes are on the crystal's structure and ground state.", "The magnetic order is undecided, since the lowest states are too close to rank with confidence. DFT often gives a metal weak moments that the real one lacks, so this one's may not be real."]}, "run_times": {"this_property": ["r²SCAN single point with band energies, 5 runs (11 atoms, 320 k-points, spin-polarised): from 47 s (bands at 69 k-points) to 71 s (bands at 320 k-points) on 16 vCPUs (AMD EPYC), summing to 5.1 min.", "BoltzTraP2, band interpolation and Boltzmann transport, 3 runs (11 atoms): from 3 s (15 bands, 69 irreducible k-points) to 4 s (16 bands, 514 irreducible k-points) on 4 vCPUs (Intel Xeon), summing to 10 s.", "Together these used 83 vCPU-minutes."]}}